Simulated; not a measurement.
{"material": "amorphous Zr₀.₈Ho₀.₂O₁.₉ on 4H-SiC", "family": "amorphous insulators on GaN and silicon carbide", "design": {"channel": "4H-SiC", "host": "Zr", "guest": "Ho", "share": 0.2, "nitrogen": 0}, "what": "one periodic stack of amorphous Zr₀.₈Ho₀.₂O₁.₉ and 4H-SiC(0001), with two interfaces", "formula": "Ho6Zr24C120H24O69Si120", "method": "Quenched from the melt with the learned potential PET-MAD, and partly relaxed in r²SCAN (our DFT code) with the channel's inner planes held. The barriers use this stack's line-up, HSE06 edges for the channel, and dielectric-dependent PBE0 edges for the vibrating glass. The channel is two mirrored halves, whose backs are capped with hydrogen and face each other across a gap.", "check_against_measurements": {"summary": "Barriers for holes were compared with 18 photoemission values from three groups, mostly of simple oxides on GaN. A change of insulator within one group's values was 0.63 eV off, against 1.03 eV for predicting no change, but among the metal oxides alone it was hardly better than predicting no change. Barriers for electrons failed the same check (1.6 eV off, no better than no change), and oxynitrides, the interface's own dipole and the other properties are unchecked.", "properties": {"barrier for holes": {"bar": "missed, with an error in a change of 0.63 eV, where 0.5 was allowed and predicting no change gives 1.03", "least_change_taken_as_resolved": "0.65 eV"}}, "failed": {"barrier for electrons": "an error in a change of 1.63 eV, against a bar of 0.50 and 1.60 for predicting no change"}}, "known_limit": "Against 12 measured cases on GaN and SiC, ten of this method's conduction edges were within about 0.8 eV, as often high as low. MgO's was about 3 eV too low, and that of an oxide of Al and Ti 1.5 eV too high. So a change in the barrier for electrons between insulators was no better than predicting none. Where our DFT code holds a lanthanide's 4f shell in the core, it uses pslibrary's PAW files with an added f projector. That projector was set by agreement with VASP, so a repeat in VASP isn't wholly independent.", "caveats": ["The learned potential treated Ho as Y. DFT has Ho with its 4f shell in the core, so the edges leave out any 4f levels.", "By our own rule, a cell is partly crystallised if its cations' strongest Bragg peak is over half a perfect crystal's. Glassy ones have 0.15 to 0.4 of it, and some lie between.", "The hybrid's gaps of these glasses can miss those of real films by about 2 eV either way. Silica's is 9.9 eV against a measured 8.9 (Afanas'ev and Stesmans, 2000), and MgO's barriers on GaN are 2.3 eV for holes and 0.1 for electrons, against a measured 1.2 and 2.8 (Supardan and colleagues, 2019)."], "quench_ps": 13.8, "partly_crystallised": false, "strongest_bragg_peak_of_the_cations": 0.274, "barriers_ev": {"electrons": 0.601, "holes": 1.941}, "r2scan_gap_at_one_k_point_ev": 1.928, "largest_force_left_ev_angstrom": 0.064, "structure_from_learned_potential": {"lattice_angstrom": [[9.228, 5.328, 0.0], [-9.228, 5.328, 0.0], [0.0, 0.0, 43.09]], "sites_fractional": [["Si", 0.9963, 0.5043, 0.6355], ["Si", 0.163, 0.8398, 0.6348], ["Si", 0.9939, 0.0007, 0.6357], ["Si", 0.1648, 0.3391, 0.6376], ["Si", 0.3263, 0.6681, 0.6368], ["Si", 0.3313, 0.1738, 0.6372], ["Si", 0.4975, 0.5042, 0.6365], ["Si", 0.6638, 0.8348, 0.6358], ["Si", 0.4963, 0.0012, 0.635], ["Si", 0.6655, 0.3379, 0.6374], ["Si", 0.8288, 0.6698, 0.6358], ["Si", 0.833, 0.1715, 0.635], ["C", 0.1635, 0.6714, 0.6213], ["C", 0.3321, 0.0065, 0.6216], ["C", 0.1633, 0.1705, 0.6225], ["C", 0.3302, 0.5034, 0.622], ["C", 0.4959, 0.8332, 0.6217], ["C", 0.4985, 0.3369, 0.6223], ["C", 0.6628, 0.6691, 0.6211], ["C", 0.8295, 0.002, 0.621], ["C", 0.664, 0.1697, 0.6218], ["C", 0.83, 0.5029, 0.6216], ["C", 0.9961, 0.8357, 0.6208], ["C", 0.9997, 0.3379, 0.6215], ["Si", 0.1662, 0.6674, 0.5775], ["Si", 0.3333, 0.0016, 0.5776], ["Si", 0.1662, 0.1677, 0.5781], ["Si", 0.3327, 0.5006, 0.578], ["Si", 0.4992, 0.8327, 0.5777], ["Si", 0.4998, 0.3338, 0.5781], ["Si", 0.6658, 0.6669, 0.5776], ["Si", 0.8327, 0.0001, 0.5774], ["Si", 0.6661, 0.1674, 0.5777], ["Si", 0.8325, 0.5003, 0.5778], ["Si", 0.9992, 0.8334, 0.5774], ["Si", 0.0004, 0.3341, 0.5777], ["C", 0.1667, 0.5, 0.5631], ["C", 0.3333, 0.8333, 0.5631], ["C", 0.1667, 1.0, 0.5631], ["C", 0.3333, 0.3333, 0.5631], ["C", 0.5, 0.6667, 0.5631], ["C", 0.5, 0.1667, 0.5631], ["C", 0.6667, 0.5, 0.5631], ["C", 0.8333, 0.8333, 0.5631], ["C", 0.6667, 1.0, 0.5631], ["C", 0.8333, 0.3333, 0.5631], ["C", 0.0, 0.6667, 0.5631], ["C", 0.0, 0.1667, 0.5631], ["Si", 0.1667, 0.5, 0.5191], ["Si", 0.3333, 0.8333, 0.5191], ["Si", 0.1667, 1.0, 0.5191], ["Si", 0.3333, 0.3333, 0.5191], ["Si", 0.5, 0.6667, 0.5191], ["Si", 0.5, 0.1667, 0.5191], ["Si", 0.6667, 0.5, 0.5191], ["Si", 0.8333, 0.8333, 0.5191], ["Si", 0.6667, 1.0, 0.5191], ["Si", 0.8333, 0.3333, 0.5191], ["Si", 0.0, 0.6667, 0.5191], ["Si", 0.0, 0.1667, 0.5191], ["C", 0.1667, 0.6667, 0.5045], ["C", 0.3333, 0.0, 0.5045], ["C", 0.1667, 0.1667, 0.5045], ["C", 0.3333, 0.5, 0.5045], ["C", 0.5, 0.8333, 0.5045], ["C", 0.5, 0.3333, 0.5045], ["C", 0.6667, 0.6667, 0.5045], ["C", 0.8333, 0.0, 0.5045], ["C", 0.6667, 0.1667, 0.5045], ["C", 0.8333, 0.5, 0.5045], ["C", 0.0, 0.8333, 0.5045], ["C", 0.0, 0.3333, 0.5045], ["Si", 0.1667, 0.6667, 0.4607], ["Si", 0.3333, 0.0, 0.4607], ["Si", 0.1667, 0.1667, 0.4607], ["Si", 0.3333, 0.5, 0.4607], ["Si", 0.5, 0.8333, 0.4607], ["Si", 0.5, 0.3333, 0.4607], ["Si", 0.6667, 0.6667, 0.4607], ["Si", 0.8333, 0.0, 0.4607], ["Si", 0.6667, 0.1667, 0.4607], ["Si", 0.8333, 0.5, 0.4607], ["Si", 0.0, 0.8333, 0.4607], ["Si", 0.0, 0.3333, 0.4607], ["C", 1.0, 0.5, 0.4462], ["C", 0.1667, 0.8333, 0.4462], ["C", 0.0, 0.0, 0.4462], ["C", 0.1667, 0.3333, 0.4462], ["C", 0.3333, 0.6667, 0.4462], ["C", 0.3333, 0.1667, 0.4462], ["C", 0.5, 0.5, 0.4462], ["C", 0.6667, 0.8333, 0.4462], ["C", 0.5, 1.0, 0.4462], ["C", 0.6667, 0.3333, 0.4462], ["C", 0.8333, 0.6667, 0.4462], ["C", 0.8333, 0.1667, 0.4462], ["Si", 1.0, 0.5, 0.4022], ["Si", 0.1667, 0.8333, 0.4022], ["Si", 0.0, 0.0, 0.4022], ["Si", 0.1667, 0.3333, 0.4022], ["Si", 0.3333, 0.6667, 0.4022], ["Si", 0.3333, 0.1667, 0.4022], ["Si", 0.5, 0.5, 0.4022], ["Si", 0.6667, 0.8333, 0.4022], ["Si", 0.5, 1.0, 0.4022], ["Si", 0.6667, 0.3333, 0.4022], ["Si", 0.8333, 0.6667, 0.4022], ["Si", 0.8333, 0.1667, 0.4022], ["C", 0.1667, 0.6667, 0.3876], ["C", 0.3333, 0.0, 0.3876], ["C", 0.1667, 0.1667, 0.3876], ["C", 0.3333, 0.5, 0.3876], ["C", 0.5, 0.8333, 0.3876], ["C", 0.5, 0.3333, 0.3876], ["C", 0.6667, 0.6667, 0.3876], ["C", 0.8333, 0.0, 0.3876], ["C", 0.6667, 0.1667, 0.3876], ["C", 0.8333, 0.5, 0.3876], ["C", 0.0, 0.8333, 0.3876], ["C", 0.0, 0.3333, 0.3876], ["H", 0.1667, 0.6667, 0.3628], ["H", 0.3333, 0.0, 0.3628], ["H", 0.1667, 0.1667, 0.3628], ["H", 0.3333, 0.5, 0.3628], ["H", 0.5, 0.8333, 0.3628], ["H", 0.5, 0.3333, 0.3628], ["H", 0.6667, 0.6667, 0.3628], ["H", 0.8333, 0.0, 0.3628], ["H", 0.6667, 0.1667, 0.3628], ["H", 0.8333, 0.5, 0.3628], ["H", 0.0, 0.8333, 0.3628], ["H", 0.0, 0.3333, 0.3628], ["Si", 0.0097, 0.4996, 0.997], ["Si", 0.1702, 0.8327, 0.9992], ["Si", 0.9991, 0.9983, 0.9999], ["Si", 0.1659, 0.3275, 0.0022], ["Si", 0.3387, 0.6642, 0.9986], ["Si", 0.3318, 0.1659, 0.0005], ["Si", 0.5009, 0.5005, 0.009], ["Si", 0.6702, 0.8367, 0.0008], ["Si", 0.5016, 0.996, 0.9997], ["Si", 0.6702, 0.339, 0.997], ["Si", 0.8385, 0.6672, 0.9998], ["Si", 0.8345, 0.1686, 0.999], ["C", 0.1721, 0.6666, 0.0132], ["C", 0.3356, 1.0, 0.0142], ["C", 0.1666, 0.1626, 0.0154], ["C", 0.3334, 0.4986, 0.0158], ["C", 0.5012, 0.831, 0.0146], ["C", 0.5017, 0.333, 0.0141], ["C", 0.6701, 0.6671, 0.0148], ["C", 0.835, 0.0021, 0.0151], ["C", 0.6655, 0.1687, 0.0129], ["C", 0.8392, 0.4999, 0.0126], ["C", 0.003, 0.8325, 0.0143], ["C", 0.0017, 0.3336, 0.0146], ["Si", 0.1674, 0.6667, 0.0576], ["Si", 0.3333, 0.9995, 0.0582], ["Si", 0.1658, 0.165, 0.0588], ["Si", 0.3327, 0.5003, 0.0597], ["Si", 0.4998, 0.8334, 0.0584], ["Si", 0.5005, 0.3323, 0.0591], ["Si", 0.668, 0.6675, 0.0594], ["Si", 0.8338, 0.0011, 0.0584], ["Si", 0.6666, 0.1674, 0.0575], ["Si", 0.8353, 0.4996, 0.0574], ["Si", 0.001, 0.8331, 0.0582], ["Si", 0.9995, 0.3334, 0.0582], ["C", 0.1667, 0.5, 0.0729], ["C", 0.3333, 0.8333, 0.0729], ["C", 0.1667, 1.0, 0.0729], ["C", 0.3333, 0.3333, 0.0729], ["C", 0.5, 0.6667, 0.0729], ["C", 0.5, 0.1667, 0.0729], ["C", 0.6667, 0.5, 0.0729], ["C", 0.8333, 0.8333, 0.0729], ["C", 0.6667, 1.0, 0.0729], ["C", 0.8333, 0.3333, 0.0729], ["C", 0.0, 0.6667, 0.0729], ["C", 0.0, 0.1667, 0.0729], ["Si", 0.1667, 0.5, 0.1169], ["Si", 0.3333, 0.8333, 0.1169], ["Si", 0.1667, 1.0, 0.1169], ["Si", 0.3333, 0.3333, 0.1169], ["Si", 0.5, 0.6667, 0.1169], ["Si", 0.5, 0.1667, 0.1169], ["Si", 0.6667, 0.5, 0.1169], ["Si", 0.8333, 0.8333, 0.1169], ["Si", 0.6667, 1.0, 0.1169], ["Si", 0.8333, 0.3333, 0.1169], ["Si", 0.0, 0.6667, 0.1169], ["Si", 0.0, 0.1667, 0.1169], ["C", 0.1667, 0.6667, 0.1315], ["C", 0.3333, 0.0, 0.1315], ["C", 0.1667, 0.1667, 0.1315], ["C", 0.3333, 0.5, 0.1315], ["C", 0.5, 0.8333, 0.1315], ["C", 0.5, 0.3333, 0.1315], ["C", 0.6667, 0.6667, 0.1315], ["C", 0.8333, 0.0, 0.1315], ["C", 0.6667, 0.1667, 0.1315], ["C", 0.8333, 0.5, 0.1315], ["C", 0.0, 0.8333, 0.1315], ["C", 0.0, 0.3333, 0.1315], ["Si", 0.1667, 0.6667, 0.1753], ["Si", 0.3333, 0.0, 0.1753], ["Si", 0.1667, 0.1667, 0.1753], ["Si", 0.3333, 0.5, 0.1753], ["Si", 0.5, 0.8333, 0.1753], ["Si", 0.5, 0.3333, 0.1753], ["Si", 0.6667, 0.6667, 0.1753], ["Si", 0.8333, 0.0, 0.1753], ["Si", 0.6667, 0.1667, 0.1753], ["Si", 0.8333, 0.5, 0.1753], ["Si", 0.0, 0.8333, 0.1753], ["Si", 0.0, 0.3333, 0.1753], ["C", 1.0, 0.5, 0.1898], ["C", 0.1667, 0.8333, 0.1898], ["C", 0.0, 0.0, 0.1898], ["C", 0.1667, 0.3333, 0.1898], ["C", 0.3333, 0.6667, 0.1898], ["C", 0.3333, 0.1667, 0.1898], ["C", 0.5, 0.5, 0.1898], ["C", 0.6667, 0.8333, 0.1898], ["C", 0.5, 1.0, 0.1898], ["C", 0.6667, 0.3333, 0.1898], ["C", 0.8333, 0.6667, 0.1898], ["C", 0.8333, 0.1667, 0.1898], ["Si", 1.0, 0.5, 0.2337], ["Si", 0.1667, 0.8333, 0.2337], ["Si", 0.0, 0.0, 0.2337], ["Si", 0.1667, 0.3333, 0.2337], ["Si", 0.3333, 0.6667, 0.2337], ["Si", 0.3333, 0.1667, 0.2337], ["Si", 0.5, 0.5, 0.2337], ["Si", 0.6667, 0.8333, 0.2337], ["Si", 0.5, 1.0, 0.2337], ["Si", 0.6667, 0.3333, 0.2337], ["Si", 0.8333, 0.6667, 0.2337], ["Si", 0.8333, 0.1667, 0.2337], ["C", 0.1667, 0.6667, 0.2484], ["C", 0.3333, 0.0, 0.2484], ["C", 0.1667, 0.1667, 0.2484], ["C", 0.3333, 0.5, 0.2484], ["C", 0.5, 0.8333, 0.2484], ["C", 0.5, 0.3333, 0.2484], ["C", 0.6667, 0.6667, 0.2484], ["C", 0.8333, 0.0, 0.2484], ["C", 0.6667, 0.1667, 0.2484], ["C", 0.8333, 0.5, 0.2484], ["C", 0.0, 0.8333, 0.2484], ["C", 0.0, 0.3333, 0.2484], ["H", 0.1667, 0.6667, 0.2732], ["H", 0.3333, 0.0, 0.2732], ["H", 0.1667, 0.1667, 0.2732], ["H", 0.3333, 0.5, 0.2732], ["H", 0.5, 0.8333, 0.2732], ["H", 0.5, 0.3333, 0.2732], ["H", 0.6667, 0.6667, 0.2732], ["H", 0.8333, 0.0, 0.2732], ["H", 0.6667, 0.1667, 0.2732], ["H", 0.8333, 0.5, 0.2732], ["H", 0.0, 0.8333, 0.2732], ["H", 0.0, 0.3333, 0.2732], ["O", 0.9973, 0.5034, 0.6732], ["O", 0.6944, 0.3246, 0.7698], ["O", 0.7723, 0.8959, 0.808], ["Zr", 0.8447, 0.8701, 0.9294], ["Zr", 0.7287, 0.388, 0.7198], ["Zr", 0.3589, 0.3755, 0.7084], ["O", 0.7912, 0.9817, 0.7307], ["O", 0.4806, 0.8774, 0.7324], ["O", 0.6408, 0.6651, 0.9187], ["O", 0.0067, 0.9986, 0.8953], ["O", 0.7333, 0.9646, 0.9117], ["O", 0.8347, 0.1203, 0.8577], ["O", 0.5842, 0.127, 0.8312], ["O", 0.8517, 0.453, 0.9043], ["O", 0.6344, 0.1563, 0.7246], ["O", 0.0595, 0.6593, 0.8666], ["Zr", 0.6826, 0.0243, 0.7001], ["Zr", 0.6671, 0.9936, 0.8296], ["O", 0.8304, 0.1789, 0.9621], ["O", 0.3498, 0.6438, 0.9611], ["O", 0.0669, 0.9087, 0.7836], ["Zr", 0.8988, 0.3736, 0.7861], ["O", 0.8343, 0.6725, 0.962], ["Zr", 0.2315, 0.0485, 0.8081], ["O", 0.6629, 0.3639, 0.9593], ["Ho", 0.6609, 0.6679, 0.8206], ["Zr", 0.3131, 0.8348, 0.7023], ["O", 0.2324, 0.9295, 0.7311], ["Zr", 0.1029, 0.4715, 0.7073], ["O", 0.4721, 0.5323, 0.7857], ["Zr", 0.0303, 0.7399, 0.7523], ["O", 0.3209, 0.1835, 0.6758], ["O", 0.64, 0.4539, 0.8198], ["O", 0.1779, 0.3279, 0.9653], ["Zr", 0.5188, 0.3511, 0.7823], ["Zr", 0.0464, 0.8592, 0.867], ["O", 0.9857, 0.9901, 0.6735], ["O", 0.338, 0.3928, 0.9086], ["Zr", 0.7193, 0.5252, 0.9254], ["O", 0.862, 0.7112, 0.8446], ["O", 0.1875, 0.197, 0.7289], ["Ho", 0.7828, 0.1963, 0.9164], ["O", 0.8326, 0.1712, 0.6729], ["O", 0.6301, 0.449, 0.8817], ["Zr", 0.4426, 0.6912, 0.7606], ["Ho", 0.2787, 0.6922, 0.8497], ["O", 0.4223, 0.1186, 0.7819], ["O", 0.024, 0.2945, 0.9046], ["Zr", 0.1998, 0.4414, 0.9284], ["O", 0.9876, 0.9886, 0.9626], ["O", 0.8176, 0.6768, 0.673], ["O", 0.3355, 0.1673, 0.9624], ["O", 0.49, 0.9836, 0.6733], ["Zr", 0.4281, 0.4029, 0.8687], ["O", 0.5131, 0.8727, 0.7915], ["O", 0.5237, 0.3747, 0.7337], ["O", 0.2389, 0.9197, 0.8991], ["O", 0.6689, 0.8423, 0.6745], ["O", 0.3665, 0.1958, 0.853], ["O", 0.7648, 0.128, 0.7872], ["O", 0.4897, 0.8807, 0.8618], ["O", 0.9642, 0.8844, 0.731], ["Zr", 0.3557, 0.0253, 0.9374], ["Zr", 0.0287, 0.1661, 0.8689], ["O", 0.2021, 0.3503, 0.8483], ["O", 0.1827, 0.8398, 0.9606], ["O", 0.9837, 0.5905, 0.7837], ["Ho", 0.5171, 0.7797, 0.9235], ["O", 0.6731, 0.8337, 0.9638], ["O", 0.1728, 0.8624, 0.6728], ["O", 0.4898, 0.5021, 0.6743], ["Ho", 0.0783, 0.6677, 0.921], ["Zr", 0.5683, 0.0658, 0.7675], ["O", 0.159, 0.6643, 0.7287], ["O", 0.0456, 0.2919, 0.7849], ["O", 0.2961, 0.5062, 0.7324], ["O", 0.4891, 0.9754, 0.9613], ["O", 0.5309, 0.1214, 0.9067], ["Zr", 0.8345, 0.5104, 0.857], ["O", 0.9142, 0.7314, 0.9068], ["O", 0.4689, 0.5919, 0.8495], ["O", 0.9217, 0.3822, 0.7331], ["Zr", 0.4371, 0.0556, 0.8643], ["O", 0.2666, 0.6355, 0.9027], ["O", 0.1729, 0.3561, 0.6763], ["Zr", 0.7737, 0.7697, 0.709], ["O", 0.2485, 0.9053, 0.8379], ["O", 0.3049, 0.6685, 0.675], ["Ho", 0.9243, 0.0383, 0.772], ["O", 0.2732, 0.6086, 0.8001], ["O", 0.0733, 0.0364, 0.838], ["Zr", 0.2425, 0.4095, 0.8036], ["O", 0.829, 0.6066, 0.7317], ["O", 0.6725, 0.3449, 0.6752], ["O", 0.6047, 0.6952, 0.7379], ["O", 0.884, 0.3904, 0.8317], ["Zr", 0.1461, 0.0266, 0.7042], ["O", 0.2983, 0.2572, 0.7938], ["O", 0.0355, 0.5069, 0.959]]}, "structure_after_r2scan": {"lattice_angstrom": [[9.228, 5.328, 0.0], [-9.228, 5.328, 0.0], [0.0, 0.0, 43.09]], "sites_fractional": [["Si", 0.9968, 0.4993, 0.6356], ["Si", 0.1644, 0.8345, 0.6347], ["Si", 0.9951, 0.9961, 0.6356], ["Si", 0.1658, 0.3334, 0.637], ["Si", 0.3269, 0.6627, 0.6364], ["Si", 0.3315, 0.168, 0.6367], ["Si", 0.4982, 0.4992, 0.6363], ["Si", 0.6644, 0.8293, 0.6354], ["Si", 0.4973, 0.9962, 0.6353], ["Si", 0.6661, 0.3328, 0.6372], ["Si", 0.8304, 0.6652, 0.6354], ["Si", 0.8333, 0.1666, 0.6351], ["C", 0.1637, 0.6667, 0.6212], ["C", 0.3332, 0.0019, 0.6216], ["C", 0.1638, 0.1657, 0.6222], ["C", 0.3313, 0.499, 0.6218], ["C", 0.4967, 0.8291, 0.6217], ["C", 0.499, 0.3324, 0.6223], ["C", 0.6638, 0.6645, 0.6211], ["C", 0.8304, 0.998, 0.6211], ["C", 0.6645, 0.1653, 0.6219], ["C", 0.8308, 0.4985, 0.6215], ["C", 0.9976, 0.8318, 0.6208], ["C", 1.0, 0.3333, 0.6216], ["Si", 0.166, 0.6665, 0.5775], ["Si", 0.3336, 0.0009, 0.5776], ["Si", 0.1661, 0.1667, 0.578], ["Si", 0.3329, 0.4999, 0.5779], ["Si", 0.4993, 0.832, 0.5777], ["Si", 0.4999, 0.333, 0.5781], ["Si", 0.6658, 0.6661, 0.5775], ["Si", 0.8328, 0.9995, 0.5775], ["Si", 0.666, 0.1665, 0.5778], ["Si", 0.8327, 0.4996, 0.5777], ["Si", 0.9995, 0.8328, 0.5774], ["Si", 0.0004, 0.3332, 0.5777], ["C", 0.1667, 0.5, 0.5631], ["C", 0.3333, 0.8333, 0.5631], ["C", 0.1667, 1.0, 0.5631], ["C", 0.3333, 0.3333, 0.5631], ["C", 0.5, 0.6667, 0.5631], ["C", 0.5, 0.1667, 0.5631], ["C", 0.6667, 0.5, 0.5631], ["C", 0.8333, 0.8333, 0.5631], ["C", 0.6667, 1.0, 0.5631], ["C", 0.8333, 0.3333, 0.5631], ["C", 0.0, 0.6667, 0.5631], ["C", 0.0, 0.1667, 0.5631], ["Si", 0.1667, 0.5, 0.5191], ["Si", 0.3333, 0.8333, 0.5191], ["Si", 0.1667, 1.0, 0.5191], ["Si", 0.3333, 0.3333, 0.5191], ["Si", 0.5, 0.6667, 0.5191], ["Si", 0.5, 0.1667, 0.5191], ["Si", 0.6667, 0.5, 0.5191], ["Si", 0.8333, 0.8333, 0.5191], ["Si", 0.6667, 1.0, 0.5191], ["Si", 0.8333, 0.3333, 0.5191], ["Si", 0.0, 0.6667, 0.5191], ["Si", 0.0, 0.1667, 0.5191], ["C", 0.1667, 0.6667, 0.5045], ["C", 0.3333, 0.0, 0.5045], ["C", 0.1667, 0.1667, 0.5045], ["C", 0.3333, 0.5, 0.5045], ["C", 0.5, 0.8333, 0.5045], ["C", 0.5, 0.3333, 0.5045], ["C", 0.6667, 0.6667, 0.5045], ["C", 0.8333, 0.0, 0.5045], ["C", 0.6667, 0.1667, 0.5045], ["C", 0.8333, 0.5, 0.5045], ["C", 0.0, 0.8333, 0.5045], ["C", 0.0, 0.3333, 0.5045], ["Si", 0.1667, 0.6667, 0.4607], ["Si", 0.3333, 0.0, 0.4607], ["Si", 0.1667, 0.1667, 0.4607], ["Si", 0.3333, 0.5, 0.4607], ["Si", 0.5, 0.8333, 0.4607], ["Si", 0.5, 0.3333, 0.4607], ["Si", 0.6667, 0.6667, 0.4607], ["Si", 0.8333, 0.0, 0.4607], ["Si", 0.6667, 0.1667, 0.4607], ["Si", 0.8333, 0.5, 0.4607], ["Si", 0.0, 0.8333, 0.4607], ["Si", 0.0, 0.3333, 0.4607], ["C", 1.0, 0.5, 0.4462], ["C", 0.1667, 0.8333, 0.4462], ["C", 0.0, 0.0, 0.4462], ["C", 0.1667, 0.3333, 0.4462], ["C", 0.3333, 0.6667, 0.4462], ["C", 0.3333, 0.1667, 0.4462], ["C", 0.5, 0.5, 0.4462], ["C", 0.6667, 0.8333, 0.4462], ["C", 0.5, 1.0, 0.4462], ["C", 0.6667, 0.3333, 0.4462], ["C", 0.8333, 0.6667, 0.4462], ["C", 0.8333, 0.1667, 0.4462], ["Si", 1.0, 0.5, 0.4022], ["Si", 0.1667, 0.8333, 0.4022], ["Si", 0.0, 0.0, 0.4022], ["Si", 0.1667, 0.3333, 0.4022], ["Si", 0.3333, 0.6667, 0.4022], ["Si", 0.3333, 0.1667, 0.4022], ["Si", 0.5, 0.5, 0.4022], ["Si", 0.6667, 0.8333, 0.4022], ["Si", 0.5, 1.0, 0.4022], ["Si", 0.6667, 0.3333, 0.4022], ["Si", 0.8333, 0.6667, 0.4022], ["Si", 0.8333, 0.1667, 0.4022], ["C", 0.1667, 0.6667, 0.3876], ["C", 0.3333, 0.0, 0.3876], ["C", 0.1667, 0.1667, 0.3876], ["C", 0.3333, 0.5, 0.3876], ["C", 0.5, 0.8333, 0.3876], ["C", 0.5, 0.3333, 0.3876], ["C", 0.6667, 0.6667, 0.3876], ["C", 0.8333, 0.0, 0.3876], ["C", 0.6667, 0.1667, 0.3876], ["C", 0.8333, 0.5, 0.3876], ["C", 0.0, 0.8333, 0.3876], ["C", 0.0, 0.3333, 0.3876], ["H", 0.1667, 0.6667, 0.3628], ["H", 0.3333, 0.0, 0.3628], ["H", 0.1667, 0.1667, 0.3628], ["H", 0.3333, 0.5, 0.3628], ["H", 0.5, 0.8333, 0.3628], ["H", 0.5, 0.3333, 0.3628], ["H", 0.6667, 0.6667, 0.3628], ["H", 0.8333, 0.0, 0.3628], ["H", 0.6667, 0.1667, 0.3628], ["H", 0.8333, 0.5, 0.3628], ["H", 0.0, 0.8333, 0.3628], ["H", 0.0, 0.3333, 0.3628], ["Si", 0.002, 0.5026, 0.9985], ["Si", 0.1719, 0.8355, 0.999], ["Si", 0.9984, 0.9984, 0.9995], ["Si", 0.1677, 0.3332, 0.0003], ["Si", 0.3371, 0.671, 0.9972], ["Si", 0.3319, 0.1658, 0.0001], ["Si", 0.5019, 0.5018, 0.0084], ["Si", 0.6683, 0.8347, 0.0], ["Si", 0.5035, 0.0008, 0.0007], ["Si", 0.6699, 0.3375, 0.9988], ["Si", 0.8369, 0.6672, 0.0009], ["Si", 0.8347, 0.1683, 0.9989], ["C", 0.1702, 0.6682, 0.0135], ["C", 0.3359, 0.0016, 0.0148], ["C", 0.1663, 0.1661, 0.0142], ["C", 0.3348, 0.5032, 0.0142], ["C", 0.5015, 0.8334, 0.0143], ["C", 0.5004, 0.3332, 0.0144], ["C", 0.6696, 0.668, 0.0155], ["C", 0.8339, 0.001, 0.0145], ["C", 0.6682, 0.1701, 0.0139], ["C", 0.8351, 0.5004, 0.0145], ["C", 0.0037, 0.8342, 0.0142], ["C", 0.0021, 0.3355, 0.0138], ["Si", 0.1675, 0.6673, 0.0576], ["Si", 0.3331, 0.9996, 0.0583], ["Si", 0.1656, 0.1656, 0.0581], ["Si", 0.3329, 0.5011, 0.059], ["Si", 0.4998, 0.8334, 0.0581], ["Si", 0.5001, 0.3325, 0.0591], ["Si", 0.6676, 0.6673, 0.0595], ["Si", 0.8333, 0.0006, 0.058], ["Si", 0.6674, 0.1676, 0.0579], ["Si", 0.8342, 0.4997, 0.0581], ["Si", 0.0013, 0.8333, 0.058], ["Si", 0.9999, 0.3334, 0.0577], ["C", 0.1667, 0.5, 0.0729], ["C", 0.3333, 0.8333, 0.0729], ["C", 0.1667, 1.0, 0.0729], ["C", 0.3333, 0.3333, 0.0729], ["C", 0.5, 0.6667, 0.0729], ["C", 0.5, 0.1667, 0.0729], ["C", 0.6667, 0.5, 0.0729], ["C", 0.8333, 0.8333, 0.0729], ["C", 0.6667, 1.0, 0.0729], ["C", 0.8333, 0.3333, 0.0729], ["C", 0.0, 0.6667, 0.0729], ["C", 0.0, 0.1667, 0.0729], ["Si", 0.1667, 0.5, 0.1169], ["Si", 0.3333, 0.8333, 0.1169], ["Si", 0.1667, 1.0, 0.1169], ["Si", 0.3333, 0.3333, 0.1169], ["Si", 0.5, 0.6667, 0.1169], ["Si", 0.5, 0.1667, 0.1169], ["Si", 0.6667, 0.5, 0.1169], ["Si", 0.8333, 0.8333, 0.1169], ["Si", 0.6667, 1.0, 0.1169], ["Si", 0.8333, 0.3333, 0.1169], ["Si", 0.0, 0.6667, 0.1169], ["Si", 0.0, 0.1667, 0.1169], ["C", 0.1667, 0.6667, 0.1315], ["C", 0.3333, 0.0, 0.1315], ["C", 0.1667, 0.1667, 0.1315], ["C", 0.3333, 0.5, 0.1315], ["C", 0.5, 0.8333, 0.1315], ["C", 0.5, 0.3333, 0.1315], ["C", 0.6667, 0.6667, 0.1315], ["C", 0.8333, 0.0, 0.1315], ["C", 0.6667, 0.1667, 0.1315], ["C", 0.8333, 0.5, 0.1315], ["C", 0.0, 0.8333, 0.1315], ["C", 0.0, 0.3333, 0.1315], ["Si", 0.1667, 0.6667, 0.1753], ["Si", 0.3333, 0.0, 0.1753], ["Si", 0.1667, 0.1667, 0.1753], ["Si", 0.3333, 0.5, 0.1753], ["Si", 0.5, 0.8333, 0.1753], ["Si", 0.5, 0.3333, 0.1753], ["Si", 0.6667, 0.6667, 0.1753], ["Si", 0.8333, 0.0, 0.1753], ["Si", 0.6667, 0.1667, 0.1753], ["Si", 0.8333, 0.5, 0.1753], ["Si", 0.0, 0.8333, 0.1753], ["Si", 0.0, 0.3333, 0.1753], ["C", 1.0, 0.5, 0.1898], ["C", 0.1667, 0.8333, 0.1898], ["C", 0.0, 0.0, 0.1898], ["C", 0.1667, 0.3333, 0.1898], ["C", 0.3333, 0.6667, 0.1898], ["C", 0.3333, 0.1667, 0.1898], ["C", 0.5, 0.5, 0.1898], ["C", 0.6667, 0.8333, 0.1898], ["C", 0.5, 1.0, 0.1898], ["C", 0.6667, 0.3333, 0.1898], ["C", 0.8333, 0.6667, 0.1898], ["C", 0.8333, 0.1667, 0.1898], ["Si", 1.0, 0.5, 0.2337], ["Si", 0.1667, 0.8333, 0.2337], ["Si", 0.0, 0.0, 0.2337], ["Si", 0.1667, 0.3333, 0.2337], ["Si", 0.3333, 0.6667, 0.2337], ["Si", 0.3333, 0.1667, 0.2337], ["Si", 0.5, 0.5, 0.2337], ["Si", 0.6667, 0.8333, 0.2337], ["Si", 0.5, 1.0, 0.2337], ["Si", 0.6667, 0.3333, 0.2337], ["Si", 0.8333, 0.6667, 0.2337], ["Si", 0.8333, 0.1667, 0.2337], ["C", 0.1667, 0.6667, 0.2484], ["C", 0.3333, 0.0, 0.2484], ["C", 0.1667, 0.1667, 0.2484], ["C", 0.3333, 0.5, 0.2484], ["C", 0.5, 0.8333, 0.2484], ["C", 0.5, 0.3333, 0.2484], ["C", 0.6667, 0.6667, 0.2484], ["C", 0.8333, 0.0, 0.2484], ["C", 0.6667, 0.1667, 0.2484], ["C", 0.8333, 0.5, 0.2484], ["C", 0.0, 0.8333, 0.2484], ["C", 0.0, 0.3333, 0.2484], ["H", 0.1667, 0.6667, 0.2732], ["H", 0.3333, 0.0, 0.2732], ["H", 0.1667, 0.1667, 0.2732], ["H", 0.3333, 0.5, 0.2732], ["H", 0.5, 0.8333, 0.2732], ["H", 0.5, 0.3333, 0.2732], ["H", 0.6667, 0.6667, 0.2732], ["H", 0.8333, 0.0, 0.2732], ["H", 0.6667, 0.1667, 0.2732], ["H", 0.8333, 0.5, 0.2732], ["H", 0.0, 0.8333, 0.2732], ["H", 0.0, 0.3333, 0.2732], ["O", 0.9975, 0.4937, 0.6734], ["O", 0.6979, 0.3007, 0.7711], ["O", 0.7824, 0.8587, 0.8059], ["Zr", 0.8553, 0.8433, 0.9305], ["Zr", 0.7296, 0.366, 0.7196], ["Zr", 0.3626, 0.3578, 0.7074], ["O", 0.7912, 0.96, 0.7301], ["O", 0.4821, 0.8542, 0.7329], ["O", 0.6567, 0.6394, 0.9186], ["O", 0.0148, 0.9559, 0.8957], ["O", 0.7444, 0.9341, 0.9103], ["O", 0.8485, 0.0818, 0.8548], ["O", 0.5849, 0.077, 0.8278], ["O", 0.8589, 0.4005, 0.9045], ["O", 0.6357, 0.1349, 0.7259], ["O", 0.082, 0.6225, 0.8698], ["Zr", 0.6857, 0.0103, 0.6998], ["Zr", 0.6783, 0.9535, 0.8282], ["O", 0.8316, 0.1709, 0.9619], ["O", 0.3417, 0.6702, 0.9591], ["O", 0.0692, 0.8764, 0.7837], ["Zr", 0.9035, 0.3457, 0.7848], ["O", 0.8304, 0.6689, 0.9633], ["Zr", 0.2395, 0.0065, 0.8082], ["O", 0.664, 0.3544, 0.961], ["Ho", 0.6779, 0.6308, 0.8195], ["Zr", 0.3177, 0.8225, 0.7027], ["O", 0.2312, 0.911, 0.7307], ["Zr", 0.1049, 0.4562, 0.7061], ["O", 0.472, 0.4967, 0.7845], ["Zr", 0.0297, 0.7144, 0.7515], ["O", 0.3203, 0.1725, 0.6754], ["O", 0.6122, 0.4024, 0.8216], ["O", 0.1876, 0.3453, 0.9631], ["Zr", 0.5115, 0.312, 0.7807], ["Zr", 0.0607, 0.8169, 0.869], ["O", 0.9881, 0.9832, 0.6735], ["O", 0.3498, 0.3154, 0.9037], ["Zr", 0.7541, 0.5067, 0.9271], ["O", 0.8749, 0.6704, 0.8465], ["O", 0.1916, 0.1795, 0.7286], ["Ho", 0.791, 0.1635, 0.9154], ["O", 0.8319, 0.1624, 0.6731], ["O", 0.6564, 0.4289, 0.8832], ["Zr", 0.4431, 0.6602, 0.7604], ["Ho", 0.2933, 0.6561, 0.8491], ["O", 0.4232, 0.0818, 0.7803], ["O", 0.0298, 0.2417, 0.9034], ["Zr", 0.2222, 0.382, 0.9191], ["O", 0.9878, 0.9847, 0.9621], ["O", 0.8222, 0.6683, 0.6728], ["O", 0.3381, 0.1635, 0.9623], ["O", 0.4924, 0.9754, 0.6737], ["Zr", 0.4644, 0.3651, 0.8635], ["O", 0.5196, 0.8364, 0.7914], ["O", 0.5235, 0.3464, 0.7328], ["O", 0.2625, 0.8896, 0.8996], ["O", 0.6686, 0.8304, 0.6742], ["O", 0.379, 0.1503, 0.8503], ["O", 0.7743, 0.0948, 0.7865], ["O", 0.5042, 0.8426, 0.8631], ["O", 0.9645, 0.8651, 0.7311], ["Zr", 0.3708, 0.0298, 0.9364], ["Zr", 0.0385, 0.1202, 0.8666], ["O", 0.2078, 0.314, 0.8473], ["O", 0.1939, 0.8459, 0.9606], ["O", 0.9838, 0.5616, 0.7826], ["Ho", 0.5314, 0.7482, 0.9206], ["O", 0.6676, 0.8177, 0.963], ["O", 0.1761, 0.8523, 0.6728], ["O", 0.4918, 0.4934, 0.6742], ["Ho", 0.1351, 0.6587, 0.9258], ["Zr", 0.575, 0.0339, 0.7687], ["O", 0.1633, 0.6472, 0.7285], ["O", 0.0496, 0.2614, 0.7832], ["O", 0.2952, 0.4839, 0.7316], ["O", 0.5, 0.9944, 0.9625], ["O", 0.5461, 0.1021, 0.9046], ["Zr", 0.8618, 0.4759, 0.8607], ["O", 0.9429, 0.6941, 0.9102], ["O", 0.4933, 0.5598, 0.8492], ["O", 0.9241, 0.3606, 0.7325], ["Zr", 0.4483, 0.0125, 0.8637], ["O", 0.2879, 0.5825, 0.9004], ["O", 0.1744, 0.3442, 0.6757], ["Zr", 0.7724, 0.7533, 0.7084], ["O", 0.2578, 0.8599, 0.8378], ["O", 0.3055, 0.658, 0.6746], ["Ho", 0.9312, 0.0119, 0.7701], ["O", 0.277, 0.5732, 0.8012], ["O", 0.0846, 0.9891, 0.8394], ["Zr", 0.2438, 0.3716, 0.8026], ["O", 0.8279, 0.5839, 0.7314], ["O", 0.6726, 0.3348, 0.6752], ["O", 0.6034, 0.6674, 0.7368], ["O", 0.8913, 0.3574, 0.8309], ["Zr", 0.1455, 0.0086, 0.7037], ["O", 0.2944, 0.2141, 0.7942], ["O", 0.0009, 0.5147, 0.961]]}, "definitions": "The barrier for holes is the channel's valence edge less the insulator's, and that for electrons is the insulator's conduction edge less the channel's. By our own rule, the glass's valence edge passes over one filled level for every 20 anions, which in oxides usually puts it 0.2 to 0.7 eV under the highest, and with nitrogen can put it further. Its conduction edge passes over up to as many empty levels that are spread over fewer than ten atoms.", "run_times": ["r²SCAN and HSE06 on the channel's crystal in our DFT code (8 atoms): 8 s on 16 vCPUs (Intel Xeon).", "melt, quench and vibrations of the glass with PET-MAD, 6 runs (87 atoms): 1,401 to 1,498 s each on 4 vCPUs (AMD EPYC).", "r²SCAN relaxation of the glass in our DFT code, 6 runs (87 atoms): 111 to 267 s each on 16 vCPUs (AMD EPYC, Intel Xeon).", "levels of the glass in our DFT code, once with HSE06 and twice with dielectric-dependent PBE0, 6 runs (87 atoms): 180 to 390 s each on 16 vCPUs (AMD EPYC, Intel Xeon).", "melt and quench of the insulator on the channel with PET-MAD, 10 runs (267 atoms): 757 to 2,320 s each on 16 vCPUs (AMD EPYC, Intel Xeon).", "r²SCAN relaxation of the stack in our DFT code, 10 runs (363 atoms): 226 to 630 s each on 16 vCPUs (AMD EPYC, Intel Xeon)."]}